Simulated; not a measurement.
{"material": "amorphous SiO₂/largely crystalline HfO₂ with an oxide layer of 50% Ba and 50% In, at 3.6×10¹⁴ cations/cm²", "family": "thinner and thicker dipole layers between amorphous silica and largely crystalline hafnia", "design": {"dopant": "Ba", "codopant": "In", "share": 50, "cations": 4}, "added_cations_1e14_per_cm2": {"Ba": 1.81, "In": 1.81}, "method": "Learned potentials made this structure. NEP89 quenched the two films, and PET-MAD relaxed them, and then, with every mass set to 25 u, melted the middle of the stack at 5000 K, held it at 3200 K for 4.5 ps, cooled it to 1400 K in 9 ps and then to 100 K, and relaxed it. r²SCAN at 500 eV (PAW, Γ point, dipole correction) then relaxed it for up to 12 steps, towards 0.12 eV/Å. Atoms tagged 0 stayed where the potentials put them, and those tagged 2 moved as one body. The undoped stacks' and crystalline oxides' values were calculated beforehand in the DFT code, with the same PAW files. A threshold shift is the vacuum step of a blank, which is the same stack with a layer of HfO₂, less this stack's. The blank's layer has as many cations as this one. What HSE06 adds to the blank is taken from a blank with eight. No cell was tested for whether bonds still join the silica to the hafnia.", "check_against_measurements": "At this dose the method failed its check. With La, Al and Y, mean shifts from the blank were 0.165 V off, where predicting no shift gives 0.166, though the three came out in the measured order. From the stack with no layer, which wasn't the check's zero, they were 0.05 V off. The measured values were interpolated or scaled from other doses, and the other elements and quantities are unchecked at this one. No measured shift was compared for Ba. No measured shift was compared for In.", "limits": "There is no silicon channel, gate metal or fixed charge, and the layer was put at the interface by hand. The potentials have no explicit long-range electrostatics. PET-MAD's energies favour large dipoles more than r²SCAN's do, so it probably exaggerates differences between layers. The slab's free faces can set its gap. The melt's height is fixed by an assumed volume for each oxide, which the added thickness mostly repeats.", "note": "This is one small glass. Its step scatters from glass to glass by 0.6 to 1.2 V, depending on the layer, so only the mean of many is a prediction. A state's shares are as the DFT code divides it among the atoms, and another division would give other shares.", "zero_of_the_shifts": "The blank only adds HfO₂ to HfO₂, which should shift nothing, yet its vacuum step lies 0.21 ± 0.05 V from that of the stack with no layer, for an unknown cause. So the zero of these shifts is unsure by about that much, and those from the blank were mostly more negative than the measured ones.", "threshold_shift_of_all_cells_V": {"mean": -0.468, "standard_error": 0.082, "cells": 128, "mean_from_the_stack_with_no_layer": -0.255}, "r2SCAN": {"vacuum_step_hafnia_less_silica_eV": -1.076, "slab_gap_eV": 4.033, "highest_filled_state_shares": {"O": 0.95, "Si": 0.0, "Hf": 0.05, "In": 0.0, "Ba": 0.0}, "lowest_empty_state_shares": {"O": 0.6, "Si": 0.06, "Hf": 0.05, "In": 0.26, "Ba": 0.03}, "threshold_shift_V": -0.327, "largest_force_left_eV_per_angstrom": 1.117, "dopants": {"Ba": {"effective_coordination_number": 5.23, "oxygen_bond_angstrom": 2.788, "share_of_its_oxygens_on_Si": 0.6, "share_of_its_oxygens_on_Hf": 0.4}, "In": {"effective_coordination_number": 4.92, "oxygen_bond_angstrom": 2.122, "share_of_its_oxygens_on_Si": 0.5, "share_of_its_oxygens_on_Hf": 0.5}}, "Si_O_Si_bridges": 44, "oxygens_on_one_Si": 8, "O_O_bonds": 0}, "structure_from_the_learned_potentials": {"cell_angstrom": [10.5, 10.5, 28.0], "elements": "O O O Si O Si Si Si Si O O O Si O O Si O O Si O Si O O Si O Si O Si O Si O O O O O Si O O Si O Si O O O O O O Si O O O O O O O Si O Si Si Si Si O Si O O O O O Si O O O O Hf O Hf Hf O O O O O O O O O Hf Hf O O O Hf O Hf O O O O Hf O Hf O O O Hf O Hf Hf O O O O Hf Hf Hf O Hf Hf O Hf O O O Hf Hf Hf O O O Hf O Hf O O O O O O O O Hf O O O O O O O In Ba O Ba In", "tags": "101001111001011111000011000010001111110101010010000100011110101101010100221221221222211121211122222122112111212212211112111122121221112121111222111111111", "positions_angstrom": [[3.068, 4.942, 10.197], [8.64, 5.703, 7.623], [2.349, 9.838, 9.137], [5.654, 4.928, 6.813], [6.681, 10.021, 8.922], [6.058, 0.983, 9.208], [0.596, 2.497, 10.985], [2.09, 9.236, 11.949], [1.664, 4.788, 9.354], [6.353, 4.644, 8.26], [8.553, 8.902, 7.505], [0.753, 2.526, 12.574], [1.719, 0.686, 8.604], [8.522, 0.115, 12.007], [5.747, 6.216, 10.398], [9.554, 9.447, 11.495], [3.516, 2.636, 11.675], [9.249, 8.005, 12.113], [2.967, 1.622, 6.035], [2.766, 3.223, 5.724], [8.082, 9.222, 9.002], [2.188, 3.916, 8.093], [7.406, 7.95, 9.812], [6.589, 2.005, 13.653], [8.873, 7.211, 5.476], [7.969, 4.474, 8.47], [9.904, 9.843, 5.464], [2.728, 4.519, 6.677], [9.563, 2.118, 10.629], [0.227, 0.651, 6.005], [0.451, 7.987, 6.845], [4.494, 1.259, 5.541], [7.731, 2.509, 12.558], [9.384, 9.613, 9.861], [8.044, 4.607, 10.075], [3.081, 8.442, 9.331], [1.462, 1.589, 9.926], [2.28, 8.479, 13.359], [8.563, 2.838, 6.082], [5.484, 1.094, 12.768], [8.208, 5.837, 6.052], [7.181, 1.693, 10.111], [2.876, 1.287, 7.629], [6.666, 10.019, 16.893], [8.455, 3.114, 7.696], [5.592, 3.574, 5.948], [0.605, 9.854, 11.815], [9.53, 8.482, 6.291], [0.432, 0.506, 7.62], [6.58, 5.996, 6.005], [1.726, 0.815, 5.342], [2.504, 8.095, 10.83], [4.114, 5.325, 6.939], [0.811, 6.047, 8.632], [7.326, 1.817, 5.666], [5.869, 7.811, 10.339], [4.749, 0.869, 10.152], [4.262, 1.18, 11.67], [3.993, 4.168, 11.297], [1.43, 6.865, 7.379], [8.242, 1.583, 11.324], [1.761, 5.754, 6.228], [6.713, 5.033, 10.959], [0.669, 4.055, 10.386], [8.563, 4.352, 5.396], [3.942, 5.153, 12.572], [5.712, 1.647, 7.78], [4.687, 8.414, 9.434], [5.797, 2.002, 6.209], [5.742, 8.373, 11.894], [2.737, 7.598, 8.01], [9.898, 2.016, 5.701], [8.15, 3.084, 20.844], [9.624, 10.083, 22.229], [1.424, 6.677, 16.892], [9.625, 3.083, 22.229], [1.786, 8.333, 21.125], [5.75, 3.278, 14.138], [0.419, 4.831, 22.596], [2.899, 6.583, 20.841], [9.632, 0.422, 16.925], [5.62, 6.585, 20.647], [8.478, 1.334, 22.657], [3.227, 4.833, 22.655], [8.148, 6.586, 20.845], [3.164, 4.658, 15.198], [5.42, 2.889, 18.545], [2.841, 8.215, 17.098], [0.419, 8.334, 22.599], [7.382, 1.324, 14.866], [5.619, 10.083, 20.648], [5.607, 10.141, 18.619], [6.587, 4.858, 18.956], [0.184, 6.764, 18.542], [0.373, 3.082, 20.641], [5.667, 1.333, 22.604], [2.901, 3.083, 20.84], [8.479, 8.335, 22.657], [4.373, 3.082, 22.231], [4.42, 1.171, 18.385], [7.036, 1.334, 21.133], [3.226, 1.334, 22.654], [1.719, 8.333, 18.955], [1.669, 9.817, 16.752], [7.038, 4.834, 21.131], [1.042, 1.387, 18.941], [5.58, 6.668, 18.57], [0.358, 10.023, 18.286], [0.37, 10.082, 20.642], [6.783, 6.564, 16.906], [0.371, 6.584, 20.642], [8.48, 4.836, 22.656], [6.293, 8.276, 15.93], [7.034, 8.335, 21.134], [1.788, 4.832, 21.125], [5.579, 3.862, 10.977], [4.807, 4.946, 14.293], [2.56, 4.87, 17.083], [9.476, 5.218, 18.227], [4.37, 10.083, 22.232], [9.666, 8.395, 18.333], [6.551, 3.068, 16.893], [1.46, 4.864, 18.982], [7.933, 4.664, 17.043], [1.787, 1.334, 21.125], [9.624, 6.584, 22.228], [8.567, 4.892, 15.266], [5.668, 4.833, 22.601], [3.999, 6.409, 17.286], [4.371, 6.582, 22.231], [5.622, 3.082, 20.647], [7.823, 1.283, 16.848], [4.307, 8.763, 15.54], [4.388, 8.593, 18.288], [3.226, 8.333, 22.653], [5.58, 6.827, 14.296], [0.418, 1.334, 22.596], [7.008, 1.264, 18.924], [3.902, 3.957, 18.144], [7.517, 8.671, 14.549], [0.222, 3.202, 18.454], [2.898, 10.084, 20.841], [8.147, 10.084, 20.844], [5.666, 8.333, 22.606], [7.346, 5.495, 12.376], [8.973, 2.864, 17.536], [1.212, 3.331, 16.743], [3.2, 10.475, 12.045], [4.278, 8.266, 13.501], [9.86, 4.788, 13.25], [6.725, 8.273, 19.086], [1.028, 1.234, 15.085], [7.433, 7.487, 12.95]]}, "structure_after_r2SCAN": {"cell_angstrom": [10.5, 10.5, 28.0], "elements": "O O O Si O Si Si Si Si O O O Si O O Si O O Si O Si O O Si O Si O Si O Si O O O O O Si O O Si O Si O O O O O O Si O O O O O O O Si O Si Si Si Si O Si O O O O O Si O O O O Hf O Hf Hf O O O O O O O O O Hf Hf O O O Hf O Hf O O O O Hf O Hf O O O Hf O Hf Hf O O O O Hf Hf Hf O Hf Hf O Hf O O O Hf Hf Hf O O O Hf O Hf O O O O O O O O Hf O O O O O O O In Ba O Ba In", "tags": "101001111001011111000011000010001111110101010010000100011110101101010100221221221222211121211122222122112111212212211112111122121221112121111222111111111", "positions_angstrom": [[2.872, 4.824, 10.378], [8.64, 5.703, 7.623], [2.306, 9.828, 9.136], [5.654, 4.928, 6.813], [6.681, 10.021, 8.922], [6.041, 0.971, 9.19], [0.577, 2.537, 10.904], [2.017, 9.141, 11.971], [1.608, 4.766, 9.344], [6.353, 4.644, 8.26], [8.553, 8.902, 7.505], [0.79, 2.804, 12.457], [1.719, 0.686, 8.604], [8.449, 0.115, 11.975], [5.62, 6.246, 10.29], [9.473, 9.404, 11.544], [3.481, 2.531, 11.807], [9.118, 7.974, 12.165], [2.967, 1.622, 6.035], [2.766, 3.223, 5.724], [8.082, 9.222, 9.002], [2.188, 3.916, 8.093], [7.391, 7.897, 9.684], [6.527, 2.109, 13.421], [8.873, 7.211, 5.476], [7.969, 4.474, 8.47], [9.904, 9.843, 5.464], [2.728, 4.519, 6.677], [9.599, 1.998, 10.597], [0.227, 0.651, 6.005], [0.451, 7.987, 6.845], [4.494, 1.259, 5.541], [7.676, 2.607, 12.339], [9.367, 9.565, 9.894], [7.944, 4.641, 10.099], [3.058, 8.44, 9.347], [1.503, 1.633, 9.902], [2.331, 8.385, 13.349], [8.563, 2.838, 6.082], [5.534, 0.999, 12.653], [8.208, 5.837, 6.052], [7.188, 1.709, 10.022], [2.876, 1.287, 7.629], [6.369, 11.035, 16.636], [8.455, 3.114, 7.696], [5.592, 3.574, 5.948], [0.546, 9.775, 11.839], [9.53, 8.482, 6.291], [0.432, 0.506, 7.62], [6.58, 5.996, 6.005], [1.726, 0.815, 5.342], [2.414, 8.044, 10.8], [4.114, 5.325, 6.939], [0.811, 6.047, 8.632], [7.326, 1.817, 5.666], [5.887, 7.828, 10.308], [4.711, 0.897, 10.098], [4.246, 1.106, 11.63], [3.878, 4.106, 11.464], [1.43, 6.865, 7.379], [8.229, 1.548, 11.24], [1.761, 5.754, 6.228], [6.523, 5.061, 10.916], [0.448, 4.035, 10.181], [8.563, 4.352, 5.396], [3.83, 5.023, 12.786], [5.712, 1.647, 7.78], [4.654, 8.487, 9.478], [5.797, 2.002, 6.209], [5.879, 8.41, 11.826], [2.737, 7.598, 8.01], [9.898, 2.016, 5.701], [7.93, 4.069, 20.444], [9.403, 11.068, 21.828], [1.342, 7.554, 16.516], [9.405, 4.068, 21.828], [1.566, 9.318, 20.725], [5.494, 3.243, 13.837], [0.199, 5.816, 22.196], [2.679, 7.568, 20.441], [9.361, 1.334, 16.901], [5.4, 7.57, 20.247], [8.258, 2.319, 22.257], [3.007, 5.818, 22.255], [7.928, 7.571, 20.445], [3.614, 4.788, 15.576], [5.231, 4.01, 18.107], [2.655, 9.171, 16.512], [0.198, 9.319, 22.199], [7.454, 1.797, 14.682], [5.399, 11.068, 20.247], [5.204, 11.187, 18.24], [6.582, 5.787, 18.574], [0.056, 7.745, 18.144], [0.152, 4.067, 20.24], [5.447, 2.318, 22.204], [2.681, 4.068, 20.44], [8.258, 9.32, 22.257], [4.153, 4.067, 21.831], [4.166, 2.368, 17.774], [6.816, 2.319, 20.732], [3.006, 2.319, 22.254], [1.547, 9.267, 18.549], [1.547, 10.836, 16.352], [6.818, 5.819, 20.731], [0.938, 2.385, 18.548], [5.321, 7.473, 18.201], [0.272, 10.968, 17.96], [0.15, 11.067, 20.242], [6.668, 7.501, 16.688], [0.15, 7.569, 20.242], [8.259, 5.821, 22.256], [6.104, 9.235, 15.803], [6.814, 9.32, 20.734], [1.568, 5.816, 20.725], [5.408, 3.875, 10.924], [5.071, 5.081, 14.372], [2.557, 5.876, 16.92], [9.392, 6.165, 17.78], [4.15, 11.068, 21.832], [9.533, 9.338, 17.931], [6.251, 4.304, 16.325], [1.329, 5.793, 18.611], [7.792, 5.734, 16.648], [1.567, 2.318, 20.724], [9.404, 7.569, 21.828], [8.185, 6.065, 14.724], [5.448, 5.817, 22.201], [3.912, 7.451, 16.689], [4.151, 7.567, 21.831], [5.402, 4.067, 20.246], [7.697, 2.193, 16.604], [4.217, 9.632, 15.072], [4.044, 9.683, 17.806], [3.006, 9.318, 22.253], [5.473, 7.056, 14.242], [0.198, 2.319, 22.196], [6.688, 2.388, 18.527], [3.998, 5.57, 18.297], [7.21, 9.272, 14.322], [0.037, 4.176, 18.02], [2.678, 11.068, 20.441], [7.927, 11.069, 20.444], [5.446, 9.318, 22.206], [7.029, 5.507, 12.379], [8.776, 3.899, 17.002], [1.135, 4.395, 16.419], [3.217, 10.363, 11.983], [4.384, 8.539, 13.284], [9.591, 4.915, 12.682], [6.346, 9.252, 18.674], [2.19, 2.508, 14.921], [7.451, 7.445, 13.344]]}, "run_times": ["melt and quench of 2 cells with the learned potential PET-MAD, 64 runs (153 atoms): 2,117 to 4,718 s each on 4 vCPUs (AMD EPYC, Intel Xeon).", "r²SCAN relaxation, 128 runs (153 atoms): 93 to 873 s each on 16 vCPUs (AMD EPYC, Intel Xeon).", "HSE06 single point, 4 runs (153 atoms): 339 to 853 s each on 16 vCPUs (AMD EPYC, Intel Xeon)."]}